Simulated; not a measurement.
{"formula": "Zr2O(PO4)2", "space_group": "Cmce", "property": "phonon spectrum", "method": {"name": "harmonic phonons by finite displacements in r²SCAN", "program": "The DFT code for the forces and phonopy 4.13 for the interpolation, with our own scripts for the force constants and sums", "known_error": "In our tests of r²SCAN on insulators without moments, the highest optical frequency at Γ, without any longitudinal shift, was typically 1.3% from the measured one (91 crystals) and the entropy at 298 K 1.2% (62), with nine in ten within about 6 and 4%, but one soft polar mode was 30% too low."}, "notes": ["The force constants are from frozen waves at 6 distinct wavevectors, on a superlattice that is at least 10 Å across.", "The LO–TO splitting is from Born charges and ε∞ found by perturbation theory with r²SCAN.", "The optical frequencies at Γ are without the shift of the longitudinal modes.", "The sums over the modes are given whether or not the crystal survives to each temperature, and leave out anharmonicity and thermal expansion.", "An instability between the calculated wavevectors could be missed, as could a weak one to a uniform strain.", "The Debye temperature is that of a Debye spectrum with the same mean frequency, and can lie far from the usual one, which rests on the sound waves.", "The dispersion's lines are in the reciprocal axes of the conventional cell, and run from Γ up to the wave that doubles the primitive cell. A point with * is interpolated, which is least sure for the lowest branches, and can make a real mode imaginary. At ζ = 0 the longitudinal modes have their shift for that direction.", "Wavevectors q are in the reciprocal axes of the conventional cell. After ≡ comes the shortest equivalent one.", "The remaining notes are on the crystal's structure and ground state.", "The gap in r²SCAN is typically 20 to 30% too narrow, by our tests."], "values": {"has_imaginary_modes": false, "highest_frequency_cm-1": 1289, "optical_frequencies_at_gamma_cm-1": [52, 66, 78, 98, 136, 140, 141, 152, 161, 168, 169, 171, 177, 178, 193, 206, 206, 216, 218, 219, 222, 239, 241, 243, 252, 259, 264, 285, 307, 309, 309, 309, 331, 338, 340, 347, 351, 353, 379, 385, 409, 451, 453, 454, 460, 525, 548, 549, 553, 565, 570, 571, 577, 638, 641, 643, 660, 745, 797, 904, 907, 962, 966, 997, 1009, 1032, 1039, 1097, 1097, 1099, 1104, 1113, 1120, 1164, 1287], "highest_longitudinal_frequency_at_gamma_cm-1": 1289, "frequencies_at_zone_boundary_cm-1": {"q = (0, 0, 1/2)": [48, 48, 52, 52, 72, 72, 118, 118, 139, 139, 144, 144, 162, 162, 184, 184, 194, 194, 199, 199, 216, 216, 219, 219, 246, 246, 250, 250, 252, 252, 294, 294, 321, 321, 325, 325, 345, 345, 363, 363, 386, 386, 401, 401, 452, 452, 459, 459, 532, 532, 554, 554, 570, 570, 573, 573, 639, 639, 652, 652, 800, 800, 905, 905, 964, 964, 1004, 1004, 1036, 1036, 1098, 1098, 1108, 1108, 1117, 1117, 1288, 1288], "q = (1, 0, 0) ≡ (0, 1, 0)": [64, 85, 106, 115, 120, 122, 124, 132, 140, 143, 155, 158, 168, 186, 192, 197, 198, 207, 208, 208, 210, 211, 234, 236, 242, 247, 250, 257, 262, 263, 266, 289, 296, 303, 315, 324, 332, 332, 339, 343, 347, 366, 371, 391, 450, 462, 469, 470, 520, 550, 555, 556, 559, 578, 585, 589, 634, 661, 661, 671, 737, 748, 905, 909, 966, 971, 1010, 1012, 1034, 1038, 1095, 1099, 1103, 1110, 1137, 1177, 1216, 1226], "q = (1, 0, 1/2) ≡ (0, 1, 1/2)": [87, 87, 109, 109, 120, 120, 124, 124, 153, 153, 162, 162, 175, 175, 177, 177, 197, 197, 205, 205, 227, 227, 230, 230, 243, 243, 248, 248, 269, 269, 275, 275, 305, 305, 318, 318, 335, 335, 336, 336, 352, 352, 385, 385, 457, 457, 469, 469, 531, 531, 555, 555, 577, 577, 585, 585, 645, 645, 668, 668, 743, 743, 907, 907, 969, 969, 1010, 1010, 1036, 1036, 1094, 1094, 1110, 1110, 1155, 1155, 1223, 1223], "q = (1/2, 1/2, 1/2)": [91, 91, 108, 108, 132, 132, 133, 133, 147, 147, 177, 177, 178, 178, 182, 182, 201, 201, 202, 202, 216, 216, 226, 226, 232, 232, 248, 248, 282, 282, 291, 291, 309, 309, 315, 315, 322, 322, 355, 355, 363, 363, 395, 395, 462, 462, 470, 470, 545, 545, 548, 548, 565, 565, 573, 573, 648, 648, 659, 659, 753, 753, 956, 956, 973, 973, 1016, 1016, 1020, 1020, 1099, 1099, 1103, 1103, 1173, 1173, 1194, 1194], "q = (1/2, 1/2, 0)": [102, 102, 114, 114, 123, 123, 127, 127, 149, 149, 168, 168, 177, 177, 184, 184, 191, 191, 206, 206, 219, 219, 225, 225, 232, 232, 256, 256, 278, 278, 305, 305, 308, 308, 313, 313, 318, 318, 349, 349, 369, 369, 392, 392, 461, 461, 469, 469, 542, 542, 553, 553, 562, 562, 575, 575, 646, 646, 662, 662, 753, 753, 952, 952, 981, 981, 1012, 1012, 1022, 1022, 1098, 1098, 1106, 1106, 1165, 1165, 1199, 1199]}, "dispersion_cm-1": {"(ζ, 0, 0)": {"ζ = 0": [0, 0, 0, 52, 66, 78, 98, 136, 141, 141, 152, 161, 168, 169, 171, 177, 178, 193, 206, 207, 218, 219, 222, 234, 241, 243, 252, 259, 264, 285, 298, 307, 309, 309, 309, 331, 338, 340, 351, 353, 379, 384, 399, 409, 451, 453, 454, 460, 536, 548, 549, 553, 565, 570, 571, 577, 638, 641, 643, 660, 745, 797, 907, 962, 966, 997, 1009, 1032, 1039, 1044, 1097, 1097, 1099, 1104, 1113, 1120, 1164, 1287], "ζ = 1/2*": [91, 100, 111, 112, 123, 131, 141, 148, 151, 156, 161, 162, 172, 174, 182, 183, 187, 193, 195, 210, 211, 226, 231, 235, 239, 247, 264, 268, 277, 282, 290, 295, 306, 312, 313, 318, 325, 328, 340, 346, 357, 360, 388, 390, 453, 459, 463, 468, 538, 541, 547, 554, 561, 571, 583, 586, 637, 655, 661, 666, 740, 748, 948, 955, 959, 1011, 1014, 1018, 1030, 1030, 1098, 1099, 1100, 1105, 1121, 1171, 1192, 1210], "ζ = 1": [64, 85, 106, 115, 120, 122, 124, 132, 140, 143, 155, 158, 168, 186, 192, 197, 198, 207, 208, 208, 210, 211, 234, 236, 242, 247, 250, 257, 262, 263, 266, 289, 296, 303, 315, 324, 332, 332, 339, 343, 347, 366, 371, 391, 450, 462, 469, 470, 520, 550, 555, 556, 559, 578, 585, 589, 634, 661, 661, 671, 737, 748, 905, 909, 966, 971, 1010, 1012, 1034, 1038, 1095, 1099, 1103, 1110, 1137, 1177, 1216, 1226]}, "(0, ζ, 0)": {"ζ = 0": [0, 0, 0, 52, 66, 78, 98, 136, 141, 141, 152, 161, 168, 169, 171, 177, 178, 193, 206, 214, 216, 218, 219, 222, 239, 241, 243, 252, 259, 285, 305, 307, 309, 309, 331, 338, 340, 347, 351, 353, 354, 379, 385, 409, 453, 454, 460, 463, 525, 548, 549, 553, 565, 570, 571, 577, 641, 643, 660, 677, 745, 862, 904, 907, 962, 966, 997, 1022, 1032, 1039, 1097, 1097, 1099, 1113, 1115, 1164, 1236, 1287], "ζ = 1/2*": [46, 55, 88, 107, 112, 118, 119, 144, 145, 147, 152, 159, 162, 166, 177, 182, 185, 187, 190, 212, 215, 218, 227, 233, 235, 237, 240, 249, 252, 259, 276, 301, 302, 311, 320, 334, 336, 340, 349, 351, 370, 372, 379, 402, 455, 462, 467, 472, 523, 549, 551, 553, 553, 569, 582, 585, 635, 650, 661, 670, 752, 793, 905, 908, 964, 968, 1005, 1013, 1033, 1041, 1096, 1098, 1105, 1106, 1150, 1161, 1231, 1250], "ζ = 1": [64, 85, 106, 115, 120, 122, 124, 132, 140, 143, 155, 158, 168, 186, 192, 197, 198, 207, 208, 208, 210, 211, 234, 236, 242, 247, 250, 257, 262, 263, 266, 289, 296, 303, 315, 324, 332, 332, 339, 343, 347, 366, 371, 391, 450, 462, 469, 470, 520, 550, 555, 556, 559, 578, 585, 589, 634, 661, 661, 671, 737, 748, 905, 909, 966, 971, 1010, 1012, 1034, 1038, 1095, 1099, 1103, 1110, 1137, 1177, 1216, 1226]}, "(0, 0, ζ)": {"ζ = 0": [0, 0, 0, 52, 66, 79, 98, 136, 141, 141, 152, 161, 168, 170, 171, 177, 178, 193, 206, 207, 216, 218, 222, 222, 239, 241, 243, 252, 259, 264, 307, 309, 309, 309, 331, 338, 340, 347, 351, 353, 379, 385, 402, 409, 451, 454, 460, 460, 525, 549, 549, 553, 565, 570, 571, 577, 638, 643, 643, 660, 797, 803, 904, 907, 962, 966, 1001, 1009, 1032, 1039, 1097, 1099, 1104, 1112, 1113, 1120, 1287, 1289], "ζ = 1/4*": [27, 27, 53, 62, 67, 70, 88, 137, 140, 140, 154, 155, 166, 172, 174, 175, 179, 193, 199, 209, 212, 217, 221, 231, 235, 244, 245, 252, 257, 262, 291, 303, 312, 320, 329, 331, 343, 346, 356, 365, 371, 393, 398, 407, 451, 453, 459, 460, 526, 541, 550, 560, 561, 572, 573, 575, 638, 642, 646, 658, 798, 802, 904, 906, 963, 965, 1002, 1008, 1033, 1038, 1098, 1099, 1105, 1110, 1114, 1119, 1288, 1288], "ζ = 1/2": [48, 48, 52, 52, 72, 72, 118, 118, 139, 139, 144, 144, 162, 162, 184, 184, 194, 194, 199, 199, 216, 216, 219, 219, 246, 246, 250, 250, 252, 252, 294, 294, 321, 321, 325, 325, 345, 345, 363, 363, 386, 386, 401, 401, 452, 452, 459, 459, 532, 532, 554, 554, 570, 570, 573, 573, 639, 639, 652, 652, 800, 800, 905, 905, 964, 964, 1004, 1004, 1036, 1036, 1098, 1098, 1108, 1108, 1117, 1117, 1288, 1288]}}, "density_of_states": {"bin_width_cm-1": 100, "percent_of_modes": [4, 19, 18, 15, 5, 10, 5, 2, 0, 5, 8, 6, 2]}, "mean_frequency_cm-1": 482, "mean_frequency_by_element_cm-1": {"Zr": 235, "P": 658, "O": 498}, "debye_temperature_of_the_mean_frequency_K": 925, "widest_gap_cm-1": 60, "branch_groups": [{"branches": 44, "range_cm-1": [0, 409], "kinetic_energy_percent": {"O": 66, "Zr": 26}}, {"branches": 4, "range_cm-1": [450, 473], "kinetic_energy_percent": {"O": 91}}, {"branches": 8, "range_cm-1": [521, 589], "kinetic_energy_percent": {"O": 67, "P": 31}}, {"branches": 4, "range_cm-1": [634, 677], "kinetic_energy_percent": {"O": 66, "P": 31}}, {"branches": 2, "range_cm-1": [737, 862], "kinetic_energy_percent": {"O": 90}}, {"branches": 8, "range_cm-1": [904, 1045], "kinetic_energy_percent": {"O": 76, "P": 24}}, {"branches": 8, "range_cm-1": [1094, 1289], "kinetic_energy_percent": {"O": 68, "P": 31}}], "zero_point_energy_meV_per_atom": 89.7, "vibrational_free_energy_meV_per_atom": {"50 K": 90, "100 K": 88, "200 K": 81, "298 K": 67, "600 K": -6, "1000 K": -155}, "vibrational_entropy_J_per_K_mol_atoms": {"50 K": 0.8, "100 K": 3.7, "200 K": 10.4, "298 K": 16.3, "600 K": 29.8, "1000 K": 41.4}, "isochoric_heat_capacity_J_per_K_mol_atoms": {"50 K": 2.1, "100 K": 6.7, "200 K": 12.9, "298 K": 16.5, "600 K": 21.6, "1000 K": 23.6}, "isochoric_specific_heat_at_298_K_J_per_g_K": 0.553, "mean_on_site_force_constant_N_per_m": {"Zr": 382, "P": 1023, "O": 342}, "rms_displacement_along_one_axis_at_298_K_Å": {"Zr": 0.059, "P": 0.06, "O": 0.095}, "rms_displacement_along_one_axis_at_0_K_Å": {"Zr": 0.032, "P": 0.037, "O": 0.06}, "rms_displacement_by_axis_at_298_K_Å": {"Zr": {"a": 0.062, "b": 0.055, "c": 0.06}, "P": {"a": 0.065, "b": 0.058, "c": 0.056}, "O": {"a": 0.101, "b": 0.093, "c": 0.089}}}, "structure": {"cell": {"a": 6.666, "b": 8.704, "c": 11.925}, "sites": [["Zr", "8f", 0, 0.2057, 0.0627], ["P", "8f", 0, 0.1068, 0.3533], ["O", "4a", 0, 0, 0], ["O", "8f", 0, 0.0632, 0.6228], ["O", "8f", 0, 0.1383, 0.229], ["O", "16g", 0.1754, 0.1904, 0.415]], "relaxed_in": "r²SCAN", "starting_structure": "a measured one from the Crystallography Open Database"}, "ground_state": {"method": "r²SCAN", "program": "dft", "energy_above_hull_meV_per_atom": 0, "magnetic_order": "none"}, "notes_on_the_results": {"notes": ["The zone's boundary is listed only where a wave doubles the cell. The softest mode there has 51% of its kinetic energy on O, 33% on Zr and 16% on P, and moves the atoms mostly along a. O moves furthest."]}, "run_times": {"this_property": ["r²SCAN single point (26 atoms, 64 k-points): 40 s on 4 vCPUs (AMD EPYC).", "r²SCAN single point, 105 runs: from 11 s (26 atoms, 64 k-points) to 51 s (52 atoms, 32 k-points) on 16 vCPUs, summing to 44 min.", "r²SCAN DFPT permittivity and Born charges with their ground state (26 atoms, 30 k-points, further k-points of its own for the field's response): 29 s on 16 vCPUs (AMD EPYC).", "phonopy, phonon spectrum and thermal properties from given force constants (26 atoms): 12 s on 4 vCPUs (Intel Xeon).", "phonopy, phonon density of states from given force constants (26 atoms): 3 s on 4 vCPUs (Intel Xeon).", "phonopy, phonon dispersion from given force constants (26 atoms): 2 s on 4 vCPUs (Intel Xeon).", "Together these used 12 vCPU-hours."]}}